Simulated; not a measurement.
{"formula": "CsReCl4", "space_group": "Ama2", "property": "orbital make-up of the electronic states", "method": {"name": "r²SCAN+rVV10, with Löwdin's projections of the states", "program": "our DFT code", "known_error": "In our tests on 61 crystals, our DFT code and VASP agreed within 0.05 eV on a centre and 1 point on a share nine times in ten, but another choice of orbitals often changes a share by 10 to 60% of itself, and typically moves a centre by 0.1 eV, or by 0.3 for an early metal's d and 0.7 for a metal's p."}, "notes": ["Our DFT code projects the states on free atoms' orbitals, made orthogonal by Löwdin's method, and our own script averages over energy, so counts and shares are approximate.", "A shell's centre is the mean energy of the middle 80% of its filled states, over all its element's atoms, and its marks are the means around their 10% and 90% points. Its count includes its share of the bonds, so a formally empty shell has one too.", "Energies are from the valence-band top, and states are counted down to −12 eV, or −17 for Cs 5p and Cl 3p. A shell may have gaps between its marks, so its centre is a mean and needn't be a level. Weight in a distant band can pull a mark far out, and the centre too.", "The shares of the highest filled and the lowest empty state are means over any states that are degenerate with them. Those within 0.3 eV can differ, since a flatter band nearby can outweigh that state.", "The rest of the states lies in shells that aren't named, such as most elements' outer s, or in no orbital, as between the atoms. Most metals' empty p shells aren't projected on, so their neighbours' counts and shares take in part of that weight.", "The empty d shell of Cs isn't projected on, so the other atoms' shares take in part of that weight.", "These states are calculated without spin–orbit coupling, which would split Cs 5p and Re 5d.", "The remaining notes are on the crystal's structure and ground state.", "The gap of a halide in r²SCAN+rVV10 is typically 25 to 35% too narrow, by our tests."], "structure": {"cell": {"a": 10.626, "b": 13.995, "c": 13.96}, "sites": [["Cs", "4a", 0, 0, 0], ["Cs", "4b", 0.25, 0.0925, 0.3946], ["Cs", "4b", 0.25, 0.3204, 0.1239], ["Re", "4b", 0.25, 0.1421, 0.7787], ["Re", "8c", 0.1354, 0.2849, 0.731], ["Cl", "4b", 0.25, 0.0614, 0.6343], ["Cl", "4b", 0.25, 0.1626, 0.9434], ["Cl", "4b", 0.25, 0.4262, 0.6839], ["Cl", "4b", 0.25, 0.4663, 0.3383], ["Cl", "8c", 0.0227, 0.1426, 0.7791], ["Cl", "8c", 0.0749, 0.1304, 0.2005], ["Cl", "8c", 0.0983, 0.3527, 0.881], ["Cl", "8c", 0.0992, 0.2484, 0.5714]], "relaxed_in": "r²SCAN+rVV10", "starting_structure": "a calculated one from the Materials Project"}, "values": {"filled_shells": {"Cs 5p": {"electrons_per_atom": 6.0, "centre_eV": -6.99, "lower_mark_eV": -7.1, "upper_mark_eV": -6.4}, "Re 5d": {"electrons_per_atom": 5.2, "centre_eV": -3.14, "lower_mark_eV": -5.3, "upper_mark_eV": -0.2}, "Cl 3p": {"electrons_per_atom": 5.4, "centre_eV": -2.74, "lower_mark_eV": -5.2, "upper_mark_eV": -0.9}}, "shares_within_0.3_eV_of_the_valence_band_top_percent": {"Re 5d": 59, "Cl 3p": 39, "the rest": 3}, "shares_within_0.3_eV_of_the_conduction_band_bottom_percent": {"Re 5d": 75, "Cl 3p": 23, "the rest": 2}, "shares_of_the_highest_filled_state_percent": {"Re 5d": 58, "Cl 3p": 40, "the rest": 2}, "shares_of_the_lowest_empty_state_percent": {"Re 5d": 76, "Cl 3p": 22, "the rest": 2}}, "ground_state": {"method": "r²SCAN+rVV10", "program": "our DFT code", "energy_above_hull_meV_per_atom": 56, "magnetic_order": "none"}, "notes_on_the_results": {"notes": ["The highest energy at which Cs 5p holds most of the states is −6.78 eV, and the next band begins 0.50 eV above that."]}, "run_times": {"this_property": ["Our DFT code, r²SCAN+rVV10 single point with density of states (36 atoms, 3×3×3 k-mesh, 6×6×6 k-mesh for the density of states): 3.9 min on 16 vCPUs (AMD EPYC)."]}}